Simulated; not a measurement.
{"formula": "ScMgB", "space_group": "R-3m", "property": "electric field gradients and quadrupole couplings", "method": {"name": "r²SCAN", "program": "dft", "known_error": "In our tests on 74 crystals, none a known magnet or with a U, 83 quadrupole couplings lay typically 10% from the measured ones, but small ones can be far off, and in four salts with nearly degenerate d orbitals Fe's Mössbauer splittings were mostly 1.6 to 3 times too large."}, "notes": ["The gradients are for atoms at rest. Vzz is the tensor's principal value of largest size. A coupling is the size of eQVzz/h, for the isotope's tabulated quadrupole moment Q (Stone, IAEA, INDC(NDS)-0833, 2021).", "The gradients are those of the magnetic state, whose order, uneven filling of the orbitals or slight distortion can give a site a gradient or an asymmetry that the structure's symmetry forbids. Where it makes a site's atoms differ, the largest is given. An NQR line leaves out the hyperfine field of that order, which would split it."], "caution": "Some of these results are doubtful; see the notes after them.", "values": {"sites": {"Sc": {"Vzz_1e21_V_per_m2": 1.05, "asymmetry": 0.0, "isotope": "45Sc", "quadrupole_coupling_size_MHz": 5.57, "highest_NQR_line_MHz": 1.19}, "Mg": {"Vzz_1e21_V_per_m2": -0.71, "asymmetry": 0.0, "isotope": "25Mg", "quadrupole_coupling_size_MHz": 3.44, "highest_NQR_line_MHz": 1.03}, "B": {"Vzz_1e21_V_per_m2": 0.19, "asymmetry": 0.0, "Vzz_axis": "along c", "isotope": "11B", "quadrupole_coupling_size_MHz": 0.188, "highest_NQR_line_MHz": 0.094}}}, "structure": {"cell": {"a": 3.174, "c": 34.53}, "sites": [["Sc", "6c", 0, 0, 0.0495], ["Mg", "6c", 0, 0, 0.2048], ["B", "6c", 0, 0, 0.3332]], "relaxed_in": "r²SCAN", "starting_structure": "a calculated one from the Alexandria database"}, "ground_state": {"method": "r²SCAN", "program": "dft", "energy_above_hull_meV_per_atom": 23, "magnetic_order": "ferromagnetic", "kind_of_order_is_decided_in_this_method": false}, "notes_on_the_results": {"notes": ["By Löwdin's projections, B's p orbital along the axis of Vzz holds 0.98 electrons, and the two across it 0.87 each on average. These counts move charge from anions to cations, so they compare only between sites with like neighbours, and to about 0.03 electron. In our tests an imbalance of under 0.2 electron followed the gradient poorly.", "At Sc and Mg, a coarser mesh of k-points may change the gradient by up to a quarter, or by 0.04 × 10²¹ V/m² where it is small.", "The remaining notes are on the crystal's structure and ground state.", "The magnetic order is undecided, since the lowest states are too close to rank with confidence. DFT often gives a metal weak moments that the real one lacks, so this one's may not be real."]}, "run_times": {"this_property": ["r²SCAN single point with electric field gradients, 2 runs (6 atoms, spin-polarised): 16 s (2,000 k-points) and 61 s (5,292 k-points) on 16 vCPUs (Intel Xeon).", "r²SCAN single point (6 atoms, 1,024 k-points, spin-polarised): 32 s on 4 vCPUs (AMD EPYC).", "Together these used 23 vCPU-minutes."]}}